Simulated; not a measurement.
{"formula": "Bi4Te3", "space_group": "R-3m", "property": "pair of antisites", "of": {"defect": "Bi and Te on each other's sites", "charge": 0}, "method": {"name": "r²SCAN+rVV10 supercell, relaxed in a fixed cell", "program": "dft", "known_error": "It wasn't checked against measurement; in seven tests a larger cell changed it by up to 0.34 eV, and may change it by more where the two atoms aren't neighbours or leave their sites."}, "notes": ["Two nearby atoms of unlike elements, from among Bi and Te, were exchanged in a supercell of 63 atoms that repeats every 13.3 Å, and all atoms were relaxed in the fixed cell.", "An element's sites are numbered in the order in which the structure lists them.", "The values leave out spin–orbit coupling."], "caution": "The crystal's structure or ground state is in some doubt; see the notes after the results.", "structure": {"cell": {"a": 4.449, "c": 42.438}, "sites": [["Bi", "6c", 0, 0, 0.1472], ["Bi", "6c", 0, 0, 0.2863], ["Te", "3a", 0, 0, 0], ["Te", "6c", 0, 0, 0.4205]], "relaxed_in": "r²SCAN+rVV10", "starting_structure": "a measured one from the Crystallography Open Database"}, "values": {"energy_to_exchange_two_nearby_atoms_eV": 0.05}, "ground_state": {"method": "r²SCAN+rVV10", "program": "dft", "energy_above_hull_meV_per_atom": 0, "magnetic_order": "none"}, "notes_on_the_results": {"notes": ["The cheapest pair is Bi1–Te2 (3.62 Å), whose exchange takes 0.05 eV.", "The mean distance to the atoms that were nearest to each site goes from 3.05 to 3.01 Å with Te on Bi1's site (3 Bi) and from 3.08 to 3.08 Å with Bi on Te2's site (3 Bi).", "A learned potential (PET-OMat) gave DFT its first guesses, and found no other low minimum by pushing the atoms around this pair, leaving aside any in which it goes back. Also relaxed: Bi1–Te1 (6.25 Å), 0.42 eV higher; Bi2–Te2 (3.08 Å), 1.14 eV higher. A further pair was relaxed only with that potential, which puts Bi2–Te1 (3.25 Å) higher, though it can misrank them.", "The remaining notes are on the crystal's structure and ground state.", "The ground state's bands, in r²SCAN+rVV10, touch or overlap only slightly, and that functional can close a real gap."]}, "run_times": {"this_property": ["The learned potential PET-OMat, relaxations of a supercell with an antisite pair (63 atoms, 4 defect positions): 35 s on 16 vCPUs (AMD EPYC).", "r²SCAN+rVV10 relaxation in a fixed cell, 4 runs (63 atoms, 6 k-points): from 6.1 min (4 steps) to 22 min (7 steps) on 16 vCPUs (AMD EPYC), summing to 50 min.", "r²SCAN+rVV10 single point, 8 runs (63 atoms): from 7.1 min to 18 min (both of those: 6 k-points, spin-polarised) on 16 vCPUs, summing to 92 min.", "r²SCAN+rVV10 single point, 2 runs (7 atoms): 10 s (54 k-points) and 17 s (243 k-points) on 4 vCPUs (AMD EPYC).", "Together these used 38 vCPU-hours.", "Its runs, timed or not, include those on the perfect crystal."]}}